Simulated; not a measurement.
{"formula": "Y3Ir2PtZn3", "space_group": "P-62m", "property": "plasma frequency and Fermi velocity", "method": {"name": "r²SCAN", "program": "The DFT code and BoltzTraP2 26.3.1", "known_error": "In our tests on 28 metals, its plasma frequencies missed the measured ones by 13% in the median and were mostly too high, most of all in the magnets Fe and FeSn, at 1.7 and 2.6 times the measured."}, "notes": ["BoltzTraP2 interpolated the bands from 666 irreducible k-points. The sums over the Fermi surface are at 300 K, without spin–orbit coupling. The plasma frequency is Drude's, unscreened. All electrons are taken to have one mean free path λ, which isn't calculated. Correlations that make electrons heavier are left out."], "structure": {"cell": {"a": 7.161, "c": 3.864}, "sites": [["Y", "3f", 0.4086, 0, 0], ["Ir", "2d", "1/3", "2/3", 0.5], ["Pt", "1a", 0, 0, 0], ["Zn", "3g", 0.7469, 0, 0.5]], "relaxed_in": "r²SCAN", "starting_structure": "a calculated one from the Open Quantum Materials Database"}, "values": {"plasma_frequency_eV": 3.61, "rms_fermi_velocity_1e5_m_per_s": 4.06, "resistivity_times_mean_free_path_1e-16_ohm_m2": 16.9, "lowest_plasma_frequency_eV": 3.28, "highest_plasma_frequency_eV": 4.19, "resistivity_times_mean_free_path_along_best_axis_1e-16_ohm_m2": 12.0, "resistivity_times_mean_free_path_along_worst_axis_1e-16_ohm_m2": 21.3}, "ground_state": {"method": "r²SCAN", "program": "dft", "energy_above_hull_meV_per_atom": 13, "magnetic_order": "none"}, "notes_on_the_results": {"notes": ["The plasma frequency is 3.28 eV in the ab plane and 4.19 along c, with a root mean square of 3.61. On their own k-mesh, these sums have 0.58 states per eV and atom at the Fermi level.", "The resistivity times λ is 21.3 × 10⁻¹⁶ Ω m² in the ab plane and 12.0 along c, with a harmonic mean of 16.9."]}, "run_times": {"this_property": ["r²SCAN single point with band energies, 2 runs (9 atoms, 360 k-points): 28 s (bands at 56 k-points) and 35 s (bands at 108 k-points) on 4 vCPUs (AMD EPYC).", "r²SCAN single point with band energies, 5 runs (9 atoms, 360 k-points): from 14 s (bands at 273 k-points) to 38 s (bands at 666 k-points) on 16 vCPUs (AMD EPYC), summing to 1.8 min.", "BoltzTraP2, band interpolation and Boltzmann transport, 4 runs (9 atoms, 6 bands): from 4 s (56 irreducible k-points) to 10 s (666 irreducible k-points) on 4 vCPUs (AMD EPYC), summing to 30 s.", "Together these used 35 vCPU-minutes."]}}